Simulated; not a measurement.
{"material": "amorphous Y₀.₈Nb₀.₂O₁.₇ on GaN", "family": "amorphous insulators on GaN and silicon carbide", "design": {"channel": "GaN", "host": "Y", "guest": "Nb", "share": 0.2, "nitrogen": 0}, "what": "one cell of amorphous Y₀.₈Nb₀.₂O₁.₇", "formula": "Nb7Y29O61", "method": "Quenched from the melt with the learned potential PET-MAD, which also gave the vibrations, and relaxed with its cell in r²SCAN (our DFT code). The gap with vibrations is from one snapshot, so its difference from the gap at rest is noisy. A gap is at Γ. It passes over one filled level for every 20 anions, and up to as many empty ones that are spread over fewer than ten atoms. The optical permittivity is from r²SCAN in VASP.", "check_against_measurements": {"summary": "Barriers for holes were compared with 18 photoemission values from three groups, mostly of simple oxides on GaN. A change of insulator within one group's values was 0.63 eV off, against 1.03 eV for predicting no change, but among the metal oxides alone it was hardly better than predicting no change. Barriers for electrons failed the same check (1.6 eV off, no better than no change), and oxynitrides, the interface's own dipole and the other properties are unchecked.", "properties": {"barrier for holes": {"bar": "missed, with an error in a change of 0.63 eV, where 0.5 was allowed and predicting no change gives 1.03", "least_change_taken_as_resolved": "0.65 eV"}}, "failed": {"barrier for electrons": "an error in a change of 1.63 eV, against a bar of 0.50 and 1.60 for predicting no change"}}, "known_limit": "Against 12 measured cases on GaN and SiC, ten of this method's conduction edges were within about 0.8 eV, as often high as low. MgO's was about 3 eV too low, and that of an oxide of Al and Ti 1.5 eV too high. So a change in the barrier for electrons between insulators was no better than predicting none.", "caveats": ["By our own rule, a cell is partly crystallised if its cations' strongest Bragg peak is over half a perfect crystal's. Glassy ones have 0.15 to 0.4 of it, and some lie between.", "The hybrid's gaps of these glasses can miss those of real films by about 2 eV either way. Silica's is 9.9 eV against a measured 8.9 (Afanas'ev and Stesmans, 2000), and MgO's barriers on GaN are 2.3 eV for holes and 0.1 for electrons, against a measured 1.2 and 2.8 (Supardan and colleagues, 2019)."], "quench_ps": 13.8, "partly_crystallised": false, "density_g_cm3": 4.579, "optical_permittivity_zz": 3.783, "gap_ev": {"r2scan": 3.926, "hse06": 4.894, "dielectric_dependent_pbe0": 5.795, "dielectric_dependent_pbe0_with_vibrations": 5.639}, "cations": {"Nb": {"anions_around": 5.857, "median_bond_angstrom": 1.979}, "Y": {"anions_around": 6.276, "median_bond_angstrom": 2.289}}, "largest_force_left_ev_angstrom": 0.053, "structure_from_learned_potential": {"lattice_angstrom": [[11.51, 0.0, 0.0], [0.0, 11.51, 0.0], [0.0, 0.0, 11.51]], "sites_fractional": [["O", 0.8915, 0.316, 0.116], ["O", 0.7673, 0.1755, 0.3314], ["O", 0.9903, 0.4261, 0.8497], ["O", 0.5505, 0.3237, 0.198], ["Nb", 0.2354, 0.4536, 0.3785], ["Y", 0.7167, 0.2172, 0.8007], ["O", 0.0856, 0.8059, 0.4372], ["Y", 0.3495, 0.9062, 0.5855], ["Y", 0.0409, 0.9797, 0.5333], ["O", 0.6725, 0.3905, 0.7668], ["O", 0.7425, 0.83, 0.7184], ["Y", 0.8513, 0.22, 0.4906], ["O", 0.3305, 0.2065, 0.1687], ["O", 0.9538, 0.9186, 0.7049], ["O", 0.3942, 0.8271, 0.425], ["Nb", 0.8876, 0.7879, 0.791], ["Y", 0.8206, 0.5066, 0.7668], ["O", 0.5637, 0.5684, 0.0981], ["Y", 0.2408, 0.4442, 0.8692], ["Y", 0.7266, 0.2432, 0.1686], ["O", 0.3166, 0.4566, 0.2138], ["O", 0.8072, 0.0727, 0.1032], ["Y", 0.7045, 0.9687, 0.5883], ["O", 0.8147, 0.8502, 0.9509], ["Y", 0.5728, 0.7465, 0.7361], ["Y", 0.1051, 0.9759, 0.8092], ["Y", 0.6701, 0.966, 0.0147], ["O", 0.924, 0.6676, 0.6803], ["Nb", 0.2112, 0.3217, 0.114], ["O", 0.6517, 0.9094, 0.4088], ["O", 0.6207, 0.6153, 0.3624], ["O", 0.9041, 0.6353, 0.1299], ["O", 0.521, 0.9294, 0.6756], ["Nb", 0.0165, 0.2869, 0.7619], ["Y", 0.5578, 0.4542, 0.9075], ["Y", 0.9388, 0.4735, 0.0315], ["Y", 0.7914, 0.9871, 0.3048], ["O", 0.2636, 0.2993, 0.4545], ["Y", 0.737, 0.6598, 0.031], ["O", 0.8771, 0.631, 0.4435], ["O", 0.4049, 0.1103, 0.9617], ["Y", 0.0851, 0.6759, 0.5885], ["Y", 0.2289, 0.6131, 0.1356], ["Y", 0.9692, 0.1617, 0.0397], ["Y", 0.2474, 0.7459, 0.8228], ["O", 0.2851, 0.9337, 0.8861], ["O", 0.1405, 0.4685, 0.0492], ["O", 0.9081, 0.8618, 0.2329], ["O", 0.6059, 0.0665, 0.8544], ["O", 0.8671, 0.6479, 0.887], ["O", 0.0522, 0.7961, 0.8736], ["O", 0.3136, 0.6378, 0.963], ["O", 0.7333, 0.1485, 0.6277], ["O", 0.1813, 0.5239, 0.5203], ["O", 0.1258, 0.7693, 0.1621], ["Y", 0.5431, 0.7903, 0.3166], ["Nb", 0.4497, 0.0104, 0.8323], ["O", 0.2475, 0.9914, 0.238], ["O", 0.5947, 0.6472, 0.8887], ["Y", 0.4728, 0.7227, 0.0329], ["O", 0.7588, 0.4784, 0.9667], ["O", 0.1463, 0.5872, 0.3102], ["O", 0.3893, 0.5043, 0.4253], ["O", 0.6199, 0.8189, 0.1316], ["O", 0.3569, 0.0777, 0.7106], ["O", 0.4068, 0.4579, 0.7752], ["O", 0.7574, 0.4094, 0.4612], ["O", 0.1441, 0.3479, 0.2703], ["O", 0.6818, 0.6031, 0.6239], ["O", 0.1739, 0.3349, 0.7237], ["O", 0.5713, 0.1014, 0.1274], ["O", 0.5064, 0.8662, 0.9028], ["O", 0.3914, 0.7216, 0.6786], ["O", 0.9144, 0.3363, 0.651], ["O", 0.178, 0.8491, 0.6635], ["O", 0.0315, 0.1566, 0.4478], ["Y", 0.982, 0.8383, 0.0578], ["Y", 0.9808, 0.6989, 0.298], ["O", 0.0805, 0.1302, 0.6953], ["O", 0.5992, 0.2746, 0.9715], ["O", 0.3825, 0.7202, 0.206], ["Y", 0.3497, 0.5446, 0.6216], ["O", 0.9079, 0.1953, 0.8577], ["Y", 0.1844, 0.1576, 0.3367], ["Y", 0.2408, 0.8281, 0.314], ["Y", 0.2436, 0.0466, 0.0632], ["Nb", 0.4775, 0.2274, 0.077], ["O", 0.8603, 0.0017, 0.48], ["O", 0.1935, 0.5915, 0.7363], ["O", 0.3662, 0.3577, 0.0078], ["O", 0.2324, 0.037, 0.4955], ["Nb", 0.7338, 0.5641, 0.4743], ["O", 0.1523, 0.2617, 0.9643], ["O", 0.1181, 0.172, 0.1549], ["Y", 0.2429, 0.1947, 0.6123], ["Y", 0.4977, 0.4932, 0.2566], ["O", 0.0663, 0.0003, 0.9958]]}, "structure_after_r2scan": {"lattice_angstrom": [[11.286, 0.127, 0.123], [0.127, 11.762, -0.169], [0.123, -0.169, 11.492]], "sites_fractional": [["O", 0.8752, 0.3097, 0.1237], ["O", 0.7525, 0.1651, 0.3476], ["O", 0.9971, 0.4306, 0.8521], ["O", 0.5495, 0.331, 0.1842], ["Nb", 0.2372, 0.4491, 0.3775], ["Y", 0.7156, 0.226, 0.7981], ["O", 0.0824, 0.8098, 0.4335], ["Y", 0.3504, 0.9023, 0.585], ["Y", 0.0427, 0.9799, 0.5351], ["O", 0.6791, 0.3989, 0.7618], ["O", 0.7451, 0.8297, 0.7212], ["Y", 0.8487, 0.2202, 0.4964], ["O", 0.3293, 0.2096, 0.1628], ["O", 0.9527, 0.9244, 0.7102], ["O", 0.3916, 0.8216, 0.4228], ["Nb", 0.8921, 0.791, 0.7944], ["Y", 0.8305, 0.5102, 0.7699], ["O", 0.5615, 0.5776, 0.097], ["Y", 0.2317, 0.4527, 0.8665], ["Y", 0.7177, 0.2305, 0.1873], ["O", 0.3191, 0.4565, 0.2135], ["O", 0.8106, 0.0645, 0.1153], ["Y", 0.709, 0.9687, 0.5971], ["O", 0.8205, 0.8563, 0.9534], ["Y", 0.5779, 0.743, 0.734], ["Y", 0.1108, 0.9781, 0.8061], ["Y", 0.6694, 0.9669, 0.0147], ["O", 0.9327, 0.6708, 0.683], ["Nb", 0.2041, 0.3214, 0.1094], ["O", 0.6492, 0.9029, 0.4177], ["O", 0.6306, 0.6137, 0.3611], ["O", 0.8912, 0.6146, 0.1423], ["O", 0.5216, 0.9224, 0.6777], ["Nb", 0.0206, 0.2841, 0.7726], ["Y", 0.5605, 0.4648, 0.9023], ["Y", 0.9312, 0.4596, 0.0408], ["Y", 0.7871, 0.9812, 0.3122], ["O", 0.2647, 0.2959, 0.451], ["Y", 0.7394, 0.6639, 0.0354], ["O", 0.8915, 0.6247, 0.4493], ["O", 0.4039, 0.1141, 0.9552], ["Y", 0.0838, 0.6744, 0.5713], ["Y", 0.2308, 0.6095, 0.1392], ["Y", 0.9636, 0.1611, 0.0432], ["Y", 0.2443, 0.7434, 0.8187], ["O", 0.2927, 0.9291, 0.8842], ["O", 0.136, 0.4696, 0.0546], ["O", 0.8947, 0.8504, 0.2285], ["O", 0.6126, 0.065, 0.8483], ["O", 0.8679, 0.6562, 0.8882], ["O", 0.0556, 0.8034, 0.8747], ["O", 0.3095, 0.6415, 0.9626], ["O", 0.7286, 0.1485, 0.6279], ["O", 0.1816, 0.5157, 0.5222], ["O", 0.1204, 0.7643, 0.1639], ["Y", 0.5473, 0.785, 0.3174], ["Nb", 0.4553, 0.0069, 0.8284], ["O", 0.2474, 0.9921, 0.2321], ["O", 0.5945, 0.6526, 0.8885], ["Y", 0.4695, 0.7302, 0.0312], ["O", 0.761, 0.4848, 0.96], ["O", 0.1465, 0.5861, 0.3171], ["O", 0.3941, 0.4972, 0.425], ["O", 0.6169, 0.824, 0.1328], ["O", 0.3533, 0.0721, 0.711], ["O", 0.4064, 0.463, 0.7769], ["O", 0.7661, 0.4089, 0.4583], ["O", 0.1412, 0.3495, 0.27], ["O", 0.687, 0.6029, 0.6213], ["O", 0.1805, 0.3284, 0.7279], ["O", 0.572, 0.1128, 0.1162], ["O", 0.5163, 0.8729, 0.9083], ["O", 0.3945, 0.7177, 0.6756], ["O", 0.916, 0.3281, 0.6616], ["O", 0.1785, 0.8489, 0.6603], ["O", 0.0297, 0.153, 0.4464], ["Y", 0.9867, 0.8532, 0.0596], ["Y", 0.9775, 0.6965, 0.2924], ["O", 0.0838, 0.1303, 0.6975], ["O", 0.5864, 0.2824, 0.9499], ["O", 0.38, 0.7215, 0.2063], ["Y", 0.3535, 0.5415, 0.6213], ["O", 0.9036, 0.2005, 0.8648], ["Y", 0.1851, 0.1592, 0.3336], ["Y", 0.2393, 0.8343, 0.311], ["Y", 0.2489, 0.0491, 0.0608], ["Nb", 0.4747, 0.2354, 0.063], ["O", 0.8617, 0.9966, 0.4821], ["O", 0.1924, 0.5919, 0.7325], ["O", 0.3507, 0.3547, 0.0035], ["O", 0.2361, 0.0339, 0.4911], ["Nb", 0.7433, 0.5614, 0.4722], ["O", 0.1292, 0.2665, 0.9634], ["O", 0.1168, 0.1737, 0.153], ["Y", 0.2476, 0.1912, 0.6088], ["Y", 0.5018, 0.497, 0.2537], ["O", 0.0709, 0.0053, 0.9945]]}, "run_times": ["r²SCAN and HSE06 on the channel's crystal in our DFT code (4 atoms): 11 s on 16 vCPUs (Intel Xeon).", "melt, quench and vibrations of the glass with PET-MAD, 6 runs (97 atoms): 916 to 1,839 s each on 4 vCPUs (AMD EPYC, Intel Xeon).", "r²SCAN relaxation of the glass in our DFT code, 6 runs (97 atoms): 87 to 740 s each on 16 vCPUs (AMD EPYC, Intel Xeon).", "levels of the glass in our DFT code, once with HSE06 and twice with dielectric-dependent PBE0, 6 runs (97 atoms): 154 to 542 s each on 16 vCPUs (AMD EPYC, Intel Xeon).", "melt and quench of the insulator on the channel with PET-MAD, 10 runs (285 atoms): 639 to 1,618 s each on 16 vCPUs (AMD EPYC, Intel Xeon).", "r²SCAN relaxation of the stack in our DFT code, 10 runs (375 atoms): 324 to 1,164 s each on 16 vCPUs (AMD EPYC, Intel Xeon)."]}